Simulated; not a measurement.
{"formula": "Y2O(CN2)2", "space_group": "C2/c", "property": "relaxed structure and formation energy", "method": {"name": "r²SCAN", "program": "dft", "known_error": "On compounds other than oxides and halides in our tests, it missed measured formation enthalpies by 0.06 eV per atom and volumes by 1.6% on average. Its competing phases and elements may have used any of our builds. Put on one zero, their energies agreed within 0.13 meV per atom in nine of ten, but about one magnetic run in fifty ended in another state."}, "notes": ["A learned potential took the relaxation's first steps, and DFT finished it. No distortion of lower symmetry was looked for, except any that an order of spins or orbitals brings, so the crystal may be unstable against one.", "The hull is built from a list of measured and predicted phases of these elements, in the same method. Most of those were relaxed by a learned potential and then loosely by DFT, which in a few left the potential's cell as it was.", "In our tests the cohesive energies of 22 transition metals missed by 0.4 eV per atom on average, and a compound carries its elements' errors in proportion.", "A label such as N1 counts that element's sites, in the structure's order.", "The formation energy is relative to hcp Y (ferromagnetic in r²SCAN, unlike the real metal; the moments lower that metal by about 40 meV per Y atom), graphite, O₂ molecules and N₂ molecules.", "Our list of phases has no other structure of this formula, so none was compared.", "The gap in r²SCAN is typically 20 to 30% too narrow, by our tests."], "values": {"formation_energy_eV_per_atom": -1.458, "energy_above_hull_meV_per_atom": 46, "cohesive_energy_eV_per_atom": 6.51, "band_gap_eV": 3.91, "gap_is_direct": false, "least_direct_gap_eV": 4.08, "density_g_per_cm3": 4.27, "volume_Å3_per_atom": 11.84, "magnetic_order": "none", "dimensions_of_bonding": 3, "is_polar": false, "nearest_neighbours_Å": {"C–N": 1.22, "Y–O": 2.28}, "neighbours": {"Y": "2 O at 2.28 and 2.31 Å and 6 N at 2.43 to 2.68 Å", "C": "2 N at 1.22 and 1.23 Å (176° apart)", "O": "4 Y (2 at 2.28 and 2 at 2.31 Å)", "N1": "1 C at 1.23 Å and 3 Y (1 at 2.43, 1 at 2.47 and 1 at 2.64 Å)", "N2": "1 C at 1.22 Å and 3 Y (1 at 2.52, 1 at 2.59 and 1 at 2.68 Å)"}, "shortest_distances_of_other_pairs_Å": {"Y–C": 2.96, "Y–Y": 3.52}, "lowest_mixture_of_other_formulas": [{"formula": "Y2(CN2)3", "space_group": "C2/m", "share_of_atoms": 0.611, "formation_energy_eV_per_atom": -0.935, "structure_is_by_analogy": true}, {"formula": "Y2O2(CN2)", "space_group": "P-3m1", "share_of_atoms": 0.389, "formation_energy_eV_per_atom": -2.399, "structure_is_from": "the Materials Project"}], "energy_above_that_mixture_meV_per_atom": 46}, "structure": {"cell": {"a": 12.813, "b": 5.879, "c": 5.833, "beta": 104.06}, "sites": [["Y", "8f", 0.0994, 0.2126, 0.0754], ["C", "8f", 0.1537, 0.2782, 0.6091], ["O", "4e", 0, 0.9694, 0.25], ["N", "8f", 0.0927, 0.3904, 0.4553], ["N", "8f", 0.2096, 0.1583, 0.7619]], "relaxed_in": "r²SCAN", "before_relaxation": {"source": "a guess, made by putting other elements into another crystal's structure, and relaxing or resizing it with learned potentials", "space_group": "C2/c", "cell": {"a": 12.795, "b": 5.881, "c": 5.806, "beta": 104.42}, "sites": [["Y", "8f", 0.0998, 0.2121, 0.076], ["C", "8f", 0.1539, 0.2792, 0.6079], ["O", "4e", 0, 0.9699, 0.25], ["N", "8f", 0.0933, 0.3936, 0.4547], ["N", "8f", 0.2097, 0.1561, 0.7591]]}}, "notes_on_the_results": {"notes": ["Through its 2 O and 6 N, Y shares a face with 1 Y, edges with 5 Y, and corners with 5 Y. That count leaves out C.", "The relaxed crystal is itself among the listed phases, one built by analogy with a form of La₂C₂ON₄.", "No moments survive from a start with parallel spins.", "The band gap is indirect, from a point near k = (1.05, 0.01, −0.41) to a point near k = (0.27, 0, −0.33). The least direct gap lies at a point near k = (0.46, 0.42, −0.37). Here k is in the reciprocal axes of the conventional cell."]}, "run_times": {"relaxation_and_ground_state": ["The learned potential PET-MAD, first guess at the structure, which DFT may not use (18 atoms): 11 s on 4 vCPUs (AMD EPYC).", "r²SCAN single point (18 atoms, 48 k-points, spin-polarised): 13 s on 4 vCPUs (AMD EPYC).", "r²SCAN single point (18 atoms, 192 k-points): 6 s on 16 vCPUs (AMD EPYC).", "r²SCAN relaxation (18 atoms, 48 k-points, 5 steps): 7 s on 16 vCPUs (AMD EPYC).", "r²SCAN single point with band energies, 3 runs (18 atoms, 48 k-points): from 6 s (bands at 76 k-points) to 9 s (bands at 108 k-points) on 16 vCPUs (AMD EPYC), summing to 22 s.", "r²SCAN single point with band energies (18 atoms, 48 k-points, bands at 15 k-points): 9 s on 4 vCPUs (AMD EPYC).", "Together these used 12 vCPU-minutes."]}}